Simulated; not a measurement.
{"formula": "B2P2N2Br4Cl6", "space_group": "Cmce", "property": "electric field gradients and quadrupole couplings", "method": {"name": "r²SCAN+rVV10", "program": "dft", "known_error": "In our tests on 74 crystals, 83 quadrupole couplings of various elements lay typically 10% from the measured ones, and within 25% four times in five, though small ones can be far off."}, "notes": ["The gradients are for atoms at rest. Vzz is the tensor's principal value of largest size. A coupling is the size of eQVzz/h, for the isotope's tabulated quadrupole moment Q (Stone, IAEA, INDC(NDS)-0833, 2021). A site's number counts its element's sites in the structure's order.", "The remaining notes are on the crystal's structure and ground state.", "In a crystal of molecules, the gap in r²SCAN+rVV10 was typically 35 to 45% narrower than by G₀W₀ in our tests."], "caution": "Some of these results are doubtful; see the notes after them.", "values": {"sites": {"B": {"Vzz_1e21_V_per_m2": 0.31, "asymmetry": 0.83, "isotope": "11B", "quadrupole_coupling_size_MHz": 0.308, "highest_NQR_line_MHz": 0.171}, "P": {"Vzz_1e21_V_per_m2": -5.65, "asymmetry": 0.35}, "N": {"Vzz_1e21_V_per_m2": -5.44, "asymmetry": 0.9, "isotope": "14N", "quadrupole_coupling_size_MHz": 2.69, "highest_NQR_line_MHz": 2.62}, "Br": {"Vzz_1e21_V_per_m2": 44.4, "asymmetry": 0.07, "isotope": "79Br", "quadrupole_coupling_size_MHz": 331, "highest_NQR_line_MHz": 166}, "Cl1": {"Vzz_1e21_V_per_m2": 30.3, "asymmetry": 0.01, "Vzz_axis": "towards a neighbouring P", "isotope": "35Cl", "quadrupole_coupling_size_MHz": 59.8, "highest_NQR_line_MHz": 29.9}, "Cl2": {"Vzz_1e21_V_per_m2": 31.0, "asymmetry": 0.07, "Vzz_axis": "towards a neighbouring P", "isotope": "35Cl", "quadrupole_coupling_size_MHz": 61.2, "highest_NQR_line_MHz": 30.6}}}, "structure": {"cell": {"a": 13.199, "b": 11.894, "c": 10.058}, "sites": [["B", "8d", 0.0823, 0, 0], ["P", "8f", 0, 0.0018, 0.2618], ["N", "8f", 0, 0.0156, 0.1071], ["Br", "16g", 0.17, 0.1373, 0.9714], ["Cl", "8f", 0, 0.1544, 0.667], ["Cl", "16g", 0.1215, 0.0726, 0.3388]], "relaxed_in": "r²SCAN+rVV10", "starting_structure": "a measured one from the Crystallography Open Database"}, "ground_state": {"method": "r²SCAN+rVV10", "program": "dft", "energy_above_hull_meV_per_atom": 53, "magnetic_order": "none"}, "notes_on_the_results": {"notes": ["By Löwdin's projections, Cl1's p orbital along the axis of Vzz holds 1.39 electrons, and the two across it 1.90 each on average; Cl2's p orbital along the axis of Vzz holds 1.36 electrons, and the two across it 1.90 each on average. These counts move charge from anions to cations, so they compare only between sites with like neighbours, and to about 0.03 electron. In our tests such counts followed large changes of a gradient, but not always those of about 10%.", "Where the asymmetry is near 1, Vzz's sign and axis say little."]}, "run_times": {"this_property": ["r²SCAN+rVV10 single point with electric field gradients (32 atoms, 60 k-points): 11 s on 16 vCPUs (AMD EPYC).", "r²SCAN+rVV10 single point (32 atoms, 60 k-points): 41 s on 16 vCPUs (Intel Xeon).", "Together these used 14 vCPU-minutes."]}}